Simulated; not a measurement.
{"formula": "SbSe2", "space_group": "C2/m", "property": "infrared spectrum", "method": {"name": "r²SCAN+rVV10, from the harmonic vibrations at Γ and the Born charges, with the response to a field in r²SCAN", "program": "dft", "known_error": "In our tests of r²SCAN on 200 measured infrared and Raman lines of 41 crystals, half of the frequencies were within 1.6% and nine in ten within 7%, soft ones worst, but no intensity was compared with a measurement."}, "notes": ["By symmetry, the optical modes are 6Ag + 3Bg, seen in Raman spectra alone; and 2Au + 4Bu, seen in infrared spectra alone.", "Only a few kinds of bond are examined in naming a mode's motion, so it may also stretch others.", "The lines are at their harmonic, transverse frequencies. Stability away from Γ wasn't calculated. Intensities are areas, averaged over directions and for a mole of the formula as it's written. A relative one has the largest as 100, and is null where symmetry forbids the line. Brackets give the direction of the field that is absorbed. Only the main shares of the kinetic energy are given.", "The values leave out spin–orbit coupling.", "The remaining notes are on the crystal's structure and ground state.", "Without spin–orbit coupling, a narrow gap in r²SCAN+rVV10 of a compound of Sb, Te, Hg or Tl can be too wide as well as too narrow."], "caution": "The crystal's structure or ground state is in some doubt; see the notes after the results.", "values": {"infrared_active_lines": 6, "strongest_line_cm-1": 41, "its_intensity_km_per_mol": 696, "total_intensity_km_per_mol": 1082, "highest_polar_longitudinal_frequency_cm-1": 236, "lines": [{"frequency_cm-1": 41, "symmetry": "Au (∥ b)", "relative_intensity": 100, "raman_active": false, "kinetic_energy": "Sb 56%, Se 44%"}, {"frequency_cm-1": 51, "symmetry": "Bg", "relative_intensity": null, "raman_active": true, "kinetic_energy": "Sb 95%"}, {"frequency_cm-1": 56, "symmetry": "Ag", "relative_intensity": null, "raman_active": true, "kinetic_energy": "Se 51%, Sb 49%"}, {"frequency_cm-1": 70, "symmetry": "Bg", "relative_intensity": null, "raman_active": true, "kinetic_energy": "Se 96%"}, {"frequency_cm-1": 82, "symmetry": "Bu (⊥ b)", "relative_intensity": 0, "raman_active": false, "kinetic_energy": "Se 83%, Sb 17%"}, {"frequency_cm-1": 104, "symmetry": "Ag", "relative_intensity": null, "raman_active": true, "kinetic_energy": "Sb 50%, Se 50%"}, {"frequency_cm-1": 112, "symmetry": "Au (∥ b)", "relative_intensity": 0, "raman_active": false, "kinetic_energy": "Se 100%"}, {"frequency_cm-1": 136, "symmetry": "Bu (⊥ b)", "relative_intensity": 4, "raman_active": false, "kinetic_energy": "Se 96%"}, {"frequency_cm-1": 137, "symmetry": "Bg", "relative_intensity": null, "raman_active": true, "kinetic_energy": "Se 99%"}, {"frequency_cm-1": 146, "symmetry": "Bu (⊥ b)", "relative_intensity": 37, "raman_active": false, "kinetic_energy": "Se 51%, Sb 49%"}, {"frequency_cm-1": 158, "symmetry": "Ag", "relative_intensity": null, "raman_active": true, "kinetic_energy": "Se 63%, Sb 37%"}, {"frequency_cm-1": 171, "symmetry": "Ag", "relative_intensity": null, "raman_active": true, "kinetic_energy": "Se 65%, Sb 35%"}, {"frequency_cm-1": 216, "symmetry": "Ag", "relative_intensity": null, "raman_active": true, "kinetic_energy": "Se 73%, Sb 27%"}, {"frequency_cm-1": 221, "symmetry": "Bu (⊥ b)", "relative_intensity": 14, "raman_active": false, "kinetic_energy": "Se 57%, Sb 43%"}, {"frequency_cm-1": 264, "symmetry": "Ag", "relative_intensity": null, "raman_active": true, "kinetic_energy": "Se 99%", "motion": "stretches Se–Se"}]}, "structure": {"cell": {"a": 11.287, "b": 4.031, "c": 7.951, "beta": 109.73}, "sites": [["Sb", "4i", 0.1056, 0, 0.3264], ["Se", "4i", 0.3463, 0, 0.3961], ["Se", "4i", 0.389, 0, 0.927]], "relaxed_in": "r²SCAN+rVV10", "starting_structure": "a calculated one from the Alexandria database"}, "ground_state": {"method": "r²SCAN+rVV10", "program": "dft", "energy_above_hull_meV_per_atom": 10, "magnetic_order": "none"}, "notes_on_the_results": {"notes": ["The Born charges, as means over directions and each element's atoms, are 4.52 for Sb and −2.26 for Se. A line's dipole needn't follow from the mean Born charges, since their principal values run from 2.18 to 7.01 for Sb and from −3.52 to −0.08 for Se.", "The remaining notes are on the crystal's structure and ground state.", "The crystal lies 10 meV per atom above another structure of this formula, one built by analogy with a form of BiSe₂, in space group C2/m too but with its atoms arranged differently."]}, "run_times": {"this_property": ["r²SCAN+rVV10 finite-difference Γ-point phonons with their ground state, 2 runs (6 atoms): 38 s (144 k-points) and 1.9 min (576 k-points) on 16 vCPUs (AMD EPYC).", "r²SCAN DFPT permittivity and Born charges with their ground state (6 atoms, 144 k-points, 450-point k-mesh for the density and further k-points of its own for the field's response): 72 s on 16 vCPUs (AMD EPYC).", "Together these used 61 vCPU-minutes."]}}